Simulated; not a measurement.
{"formula": "MgAgGa", "space_group": "I4mm", "property": "optical response and colour of a metal", "method": {"name": "r²SCAN", "program": "dft", "known_error": "In our tests on 21 metals, its reflectance near 633 nm missed the measured one by 4 percentage points in the median, but by 19 to 28 in copper, TiN and AuAl₂, and in an earlier test by 38 in VN."}, "notes": ["The spectrum is that of independent particles, without local fields or spin–orbit coupling. The free electrons' damping isn't calculated, but taken as 0.1 eV. The transitions between bands are smeared by 0.1 eV, and their lifetimes, which would smooth peaks and dips, are left out.", "A reflectance is a flat surface's at normal incidence, and the colour is that of its mirror reflection in daylight. They and ε are means over polarisations. The film is free-standing and has that mean ε, and the sunlight is AM1.5G. The sphere is far smaller than the wavelength, and a value for a range is a mean over photon energy. The dip is the lowest clear local minimum from 390 to 750 nm, and its place is only rough.", "r²SCAN puts the filled d bands of Ag too high, so any transitions from them begin too low, in a true metal by some tenths of an eV.", "The lowest plasmon is taken as the first energy at which ε₁ rises through zero with an ε₂ under 2, or under 5 if that zero is sharp. The strongest peak of energy loss can lie far higher. Over 8 eV ε₁ often grazes zero, so the plasmon can be many eV wide, and another zero could have counted. Its energy hasn't been tested against measurement."], "structure": {"cell": {"a": 3.524, "c": 8.569}, "sites": [["Mg", "2a", 0, 0, 0], ["Ag", "2a", 0, 0, 0.3325], ["Ga", "2a", 0, 0, 0.6708]], "relaxed_in": "r²SCAN", "starting_structure": "a calculated one from the Alexandria database"}, "values": {"unscreened_plasma_energy_of_free_electrons_eV": 7.18, "least_unscreened_plasma_energy_over_polarisations_eV": 3.31, "polarisation_of_plasmon_and_onset": "across c", "lowest_plasmon_eV": 11.06, "interband_onset_eV": null, "reflectance_percent": {"450 nm": 74, "550 nm": 64, "633 nm": 68, "650 nm": 69}, "permittivity_at_633_nm": {"ε1": -8.4, "ε2": 23}, "dip_in_reflectance": {"wavelength_nm": 550, "reflectance_percent": 64}, "interband_ε2": {"0.5 eV": 26, "0.75 eV": 41, "1 eV": 48, "1.25 eV": 35, "1.5 eV": 23, "2 eV": 22, "3 eV": 13, "5 eV": 2.2}, "plasmonic_quality_−ε1/ε2_at_633_nm": 0.36, "colour_CIELAB": {"L*": 85, "a*": 3, "b*": -6, "C*": 7}, "sunlight_absorbed_by_an_opaque_piece_percent": 26, "daylight_through_a_10_nm_film_percent": 16, "width_of_hyperbolic_range_eV": 0.29, "absorption_of_a_small_sphere_in_water_um2_per_um3": {"400 to 700 nm": 9.5, "700 to 1350 nm": 2.7}, "mean_interband_ε2_from_800_to_2500_nm": 37}, "ground_state": {"method": "r²SCAN", "program": "dft", "energy_above_hull_meV_per_atom": 59, "magnetic_order": "none"}, "notes_on_the_results": {"notes": ["The free electrons' plasma energy is 7.18 eV (8.5 across c and 3.3 along c). The plasmon is given for light polarised across c, where the crystal conducts best. With the transitions between bands, the lowest plasmon lies at 11.06 eV, where that polarisation's ε₁ rises through zero and ε₂, with the free electrons' part, is 0.89.", "Up to 8 eV, the mean ε₂ of the transitions between bands has local peaks of 52 at 0.9 eV and 27 at 2.4 eV. For light polarised across c, the ε₂ of the transitions between bands is already over 1 at 0.3 eV, the lowest energy that is looked at, so no onset is given. A clear window, in which it stays under 1 just above the plasmon, is looked for only where the plasmon lies under 5 eV.", "At 633 nm, by axis, ε is −16 + 17i across c and 6.0 + 35i along c. Depending on the polarisation, it reflects 72% across c and 60% along c, a contrast of 12 points.", "The absorption of a small sphere of it in water has no strong, clear peak between 0.5 and 5 eV, but rises to 178 μm² per μm³ by 5 eV. The sphere's plasmon needs ε₁ near −3.5 and a small ε₂.", "From 0.47 eV to 0.76 eV the crystal is hyperbolic: ε₁ is negative for one polarisation and positive for another, and in both larger in size than ε₂. The loss matters least at 0.62 eV, where ε is −156 + 61i across c and 53 + 25i along c. Its lower end is set by the positive ε₁, and just beyond it ε is 20 + 20i along c. Its upper end is set by the positive ε₁, and just beyond it ε is 66 + 68i along c.", "The remaining notes are on the crystal's structure and ground state.", "The crystal lies 59 meV per atom above another structure of this formula, one built by analogy with a form of MgAuGa, in space group P-62m."]}, "run_times": {"this_property": ["r²SCAN single point with independent-particle optics (3 atoms, 1,125 k-points, 39 bands, k·p interpolation between the k-points): 34 s on 4 vCPUs (Intel Xeon)."]}}